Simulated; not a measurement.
{"formula": "La5YMg2", "space_group": "I4/mmm", "property": "Bader charges", "method": {"name": "r²SCAN, with Bader's analysis of the density", "program": "our DFT code", "known_error": "In our tests on over 100 crystals, our DFT code's and VASP's mean charges of an element differed by 0.01 e in the median, and by about 0.3 e at most, in perchlorates, where our DFT code's match a calculation with all the electrons."}, "notes": ["Sites are numbered by element in the order of the structure's list, and are given only where an element's atoms differ by 0.05 e or more.", "A Bader charge is not an oxidation state: in a salt it's usually smaller, and in an alloy it also counts how the atoms share the space.", "Our own script averages the atoms' charges, and gives any maximum of the density on a bond between two like atoms of a non-metal or metalloid to those atoms.", "Electrons between the atoms, as in an electride, count as an atom's unless the density has a maximum there."], "values": {"mean_charges_e": {"La": 0.22, "Y": -0.06, "Mg": -0.53}, "charges_of_unlike_sites_e": {"La1": -0.11, "La2": 0.31}, "mean_basin_volumes_Å3": {"La": 35.1, "Y": 33.6, "Mg": 30.7}}, "structure": {"cell": {"a": 8.264, "c": 7.93}, "sites": [["La", "2a", 0, 0, 0], ["La", "8f", 0.25, 0.25, 0.25], ["Y", "2b", 0, 0, 0.5], ["Mg", "4c", 0, 0.5, 0]], "relaxed_in": "r²SCAN", "starting_structure": "a calculated one from the Alexandria database"}, "ground_state": {"method": "r²SCAN", "program": "our DFT code", "energy_above_hull_meV_per_atom": 86, "magnetic_order": "none"}, "run_times": {"this_property": ["Our DFT code, r²SCAN single point with Bader charges (8 atoms, 7×7×7 k-mesh): 25 s on 4 vCPUs (AMD EPYC)."]}}